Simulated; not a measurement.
{"film": "amorphous In–Ga–Zn oxide (In:Ga:Zn = 1:4:1)", "defect": "two H in an oxygen vacancy", "series": "Pairs of H in oxygen vacancies in amorphous In–Ga–Zn oxide (In:Ga:Zn = 1:4:1), from site to site", "method": "Plane-wave PAW DFT in our DFT code, at the one k-point (¼, ¼, ¼) and at the film's own fixed lattice. r²SCAN found the structures, with the middle of a smooth cutoff at 330 eV in the searches and then at 540 eV. HSE06, DD-PBE0 and HISS are single points at those structures, at 510 eV. DD-PBE0 has 1/ε∞ = 0.294 of exact exchange, by the film's calculated ε∞, and HISS is a double range-separated hybrid. An even number of electrons was relaxed without spin, and then tested for a lower magnetic state in r²SCAN, but in the hybrids only at saddles with a narrow gap. \"HSE06, relaxed\" is no single point, but has each structure converged again in HSE06. At each charge DFT relaxed starting structures about the site, and for a full shell that stayed there a learned potential proposed more. The lowest form at the site was taken, which needn't be the lowest in the cell. Where hops were searched, it then settled, step by step, into any lower minimum that it reaches with its electrons kept, either over less than 0.2 eV or, if that minimum is no hop away, by a way no higher than its lowest hop. Values are for the settled form unless they say otherwise. At charge 0 only forms with both H on metals were searched, and others may lie lower. At +2, which was searched less widely, the pair is H₂, or one H on metal with a hydroxyl near it. A formation energy has the Fermi level at the conduction edge, counts O from ½O₂ and H from ½H₂ at rest, and has Kumagai and Oba's correction for a charge's images. A level (q/q′) is the Fermi level at which those charges tie. Levels are counted from the same method's conduction edge in the perfect cell, with its atoms at rest, so a negative one is in the gap and a positive one in the band. That edge is at Γ, from a 2×2×2 mesh. Electrons that spread over more than a quarter of the atoms are the band's, and give no value. Atoms' shares and charges, lengths and harmonic wavenumbers are r²SCAN's. A free energy adds the ideal gas and three modes for each atom that comes or goes, and no other change in the film's vibrations or edges. To see whether the glass itself had relaxed, each full shell's form was undone, with any missing O put back in the best of up to 25 holes. A form one hop away wasn't, and may include such a gain. It's the end of one of the lowest few hops, and others may end lower. In, Ga and Zn count as bonded to O within 2.65, 2.35 and 2.5 Å, and to H within 2.45, 2.2 and 2.25. A bond to O is broken or made if it passes that by 0.15 Å on both sides. Coordinates are in Å from the O, the vacant site, the H or the middle of two H.", "film's_making": "The film is modelled by 8 cubic, periodic and stoichiometric cells of 174 atoms, with no surface and no hydrogen of their own. A learned potential cooled each from a melt, at 10 K/ps from 1,900 to 700 K, at no pressure. r²SCAN relaxed the cells to zero pressure, though a cube keeps a shear stress of about 1 GPa, and aged them: it put a vacancy (neutral, and +2) or a proton at each O, or a hydride beside each metal atom, relaxed, undid that and relaxed again, and kept any form that was over 0.04 eV lower with no O–O or metal–metal bond. A wider search can still find lower ones. A sputtered or ALD film isn't made so, and its structure may differ.", "known_errors": "At 34 sites r²SCAN's search was repeated with twice the effort and another seed. Of their 60 forms, 49 kept their energy within 0.05 eV. Seven came out lower, by up to 0.4 eV (about 30% of r²SCAN's gap), and four higher, by up to 0.75. Forms in five compositions were relaxed again in cells eight times as large, in r²SCAN at the lower cutoff and with no new search. Some bare vacancies then gave their electrons to the band, and fell by 0.4 to 1.5 eV (30% of r²SCAN's gap or more), so the small cell can hold forms that a film wouldn't. They were all three neutral ones whose filled level lay within 0.3 eV of the conduction edge, three of 13 from there to 0.7, and seven of nine at +1 within 0.6, but none of 13 deeper forms. With electrons kept at the defect, 39 levels moved by 0.05 eV (root mean square; 4% of that gap), and 81 formation energies by 0.06, but 20 others, in which more than five atoms move over 0.5 Å, by 0.18 (15%). At the same structures, 16 r²SCAN levels differed in VASP by 0.04 eV, and 40 formation energies by 0.07 (root mean squares; 3 and 5% of the gap). From each method's conduction edge, 29 levels lay on average 0.57 eV higher in r²SCAN than in the RPA with G₀W₀'s edge, and 0.40 higher in HSE06 (19 and 14% of G₀W₀'s gap). DD-PBE0's and HISS's differed from the RPA's by 2 and 5% of it (root mean squares), though their gaps are 17% wider.", "lab_check": "We found no measured thermodynamic level or formation energy of this defect in an amorphous film, so those and their trends with composition are unchecked. HSE06's gap of amorphous InGaZnO₄ is 21% under measured ones, and DD-PBE0's and HISS's are 8 to 9% over.", "cell": {"atoms": "In12 Ga48 Zn12 O102", "side_Å": 13.08, "film's_density_g/cm³": 5.53}, "site": "cell 6, site 131 (Ga3), an O that was chosen at random, apart from its cell's others", "that_O_in_the_perfect_film": {"its_metals_(and_how_many_O_each_has)": "Ga at 1.90 Å (4 O), Ga at 1.90 Å (4 O), Ga at 1.92 Å (4 O)", "Bader_charge_e": -1.33, "electron's_potential_energy_over_the_mean_at_O_eV": -0.56}, "cell's_gap_eV": {"r²SCAN": 1.68, "HSE06": 2.82, "DD-PBE0": 3.96, "HISS": 3.75, "HSE06, relaxed": 2.9}, "calculated_static_permittivity_in_the_correction": 11.9, "charges": [{"charge": "+2", "starting_structures": "31", "hydrogen_is": "one H on metal and a hydroxyl", "hydrogen": [{"nearest_O_Å": 2.574, "its_metals": "Ga at 1.56 Å (3 O)", "other_H_Å": 2.606, "Bader_charge_e": -0.42}, {"nearest_O_Å": 0.983, "next_O_Å": 1.7, "between_those_O_Å": 2.65, "nearest_O's_metals": "Ga at 1.89 Å (3 O), In at 2.22 Å (6 O)", "other_H_Å": 2.606, "Bader_charge_e": 0.61}], "from_the_chosen_site_Å": 0.99, "film's_change": {"furthest_move": "Ga by 1.11 Å", "move_over_0.5_Å": "3 Ga, 3 O and 1 Zn", "bonds_broken": "1 In–O and 2 Ga–O", "bonds_made": "2 Ga–O and 1 Zn–O"}, "atoms_within_3.5_Å_xyz": "H -1.13 0.27 -0.60; H 1.13 -0.27 0.60; Ga -0.92 -1.10 0.13; O 0.89 -1.22 0.66; O 1.50 1.24 -0.10; O -0.42 1.33 1.97; Ga 0.38 2.44 0.72; Ga 2.13 0.78 -1.75; O -1.90 -1.48 1.62; O -1.25 -2.49 -1.02; O -0.82 2.97 -0.61; In -2.40 1.67 1.57; Zn -0.48 2.38 -2.44; In 2.71 -2.15 -0.21", "H's_wavenumbers_cm⁻¹": [3352, 1928, 1184, 836, 730, 648], "formation_energy_eV": {"r²SCAN": 4.09, "HSE06": 4.31, "DD-PBE0": 5.26, "HISS": 5.18, "HSE06, relaxed": 4.37}, "of_which_the_images'_correction_in_r²SCAN_eV": 0.38, "to_add_for_a_free_energy_eV": {"note": "Those two gases can't be in equilibrium together. In H₂, water sets a far lower potential for O, which wasn't calculated."}}, {"charge": "+1", "starting_structures": "2, of which 1 trapped their charge elsewhere in the film and 1 gave electrons to the conduction band", "no_form": "r²SCAN found none here, and the hybrids weren't tried."}, {"charge": "0", "starting_structures": "37", "hydrogen_is": "two H on metals", "hydrogen": [{"nearest_O_Å": 2.73, "its_metals": "Ga at 1.55 Å (3 O)", "other_H_Å": 2.282, "Bader_charge_e": -0.38}, {"nearest_O_Å": 2.695, "its_metals": "Ga at 1.56 Å (3 O), In at 2.15 Å (5 O)", "other_H_Å": 2.282, "Bader_charge_e": -0.44}], "from_the_chosen_site_Å": 1.21, "film's_change": {"furthest_move": "O by 1.77 Å", "move_over_0.5_Å": "6 O and 5 Ga", "bonds_broken": "2 In–O, 3 Ga–O and 1 Zn–O", "bonds_made": "1 In–O and 5 Ga–O"}, "atoms_within_3.5_Å_xyz": "H -0.50 0.48 -0.91; H 0.50 -0.48 0.91; Ga 0.94 1.05 -1.03; Ga -0.35 0.06 2.11; O 1.41 2.19 0.41; O -1.90 -1.84 0.08; O 2.40 -0.11 -1.21; In 2.45 -1.33 0.57; O 1.21 -2.74 -0.70; Ga -0.57 -3.04 -0.32; O -0.66 1.93 2.35; O -2.09 -0.34 2.37; O 0.86 2.27 -2.46; Ga 0.22 3.22 1.35", "H's_wavenumbers_cm⁻¹": [1962, 1879, 892, 669, 612, 537], "formation_energy_eV": {"r²SCAN": 4.06, "HSE06": 4.08, "DD-PBE0": 4.13, "HISS": 4.4, "HSE06, relaxed": 4.08}, "a_lower_form_one_hop_away": {"hop": "from two H on metals to one H on metal and a hydroxyl", "barrier_in_r²SCAN_eV": 0.95, "formation_energy_eV": {"r²SCAN": 3.87, "HSE06": 3.78, "DD-PBE0": 3.86, "HISS": 4.22, "HSE06, relaxed": 3.77}}, "to_add_for_a_free_energy_eV": {"note": "Those two gases can't be in equilibrium together. In H₂, water sets a far lower potential for O, which wasn't calculated."}}], "level_(+2/0)_from_the_conduction_edge_eV": {"r²SCAN": -0.01, "HSE06": -0.12, "DD-PBE0": -0.56, "HISS": -0.39, "HSE06, relaxed": -0.15}, "that_level_with_the_lower_forms_one_hop_away_eV": {"r²SCAN": -0.11, "HSE06": -0.27, "DD-PBE0": -0.7, "HISS": -0.48, "HSE06, relaxed": -0.3}, "stable_charge_at_the_conduction_edge,_before_any_hop": {"r²SCAN": "0", "HSE06": "0", "DD-PBE0": "0", "HISS": "0", "HSE06, relaxed": "0"}, "those_methods_agree_on_it": true, "notes": ["At charge +2, the film doesn't go back once the defect is undone, but in r²SCAN stays 0.53 eV over where it began.", "At charge 0, the film doesn't go back once the defect is undone, but in r²SCAN stays 0.10 eV over where it began."], "note_on_the_runs": "A run of rough relaxations has up to four, with the time of all and the steps of the longest.", "run_times": ["rough r²SCAN relaxations of a search, in our DFT code, 36 runs (174 to 175 atoms): 77 to 2,922 s each on 4 vCPUs (AMD EPYC, Intel Xeon).", "relaxations with a learned potential, and not DFT, 2 runs (175 atoms): 3 to 6 s each on one shared H100.", "r²SCAN relaxation and single point, in our DFT code, 5 runs (174 to 175 atoms): 168 to 802 s each on 8 vCPUs (AMD EPYC, Intel Xeon).", "single points in HSE06, DD-PBE0, HISS, with the search for lower states, in our DFT code, 2 runs (175 atoms): 64 to 65 s each on one H100.", "HSE06 relaxation and single point, in our DFT code, 2 runs (175 atoms): 25 to 29 s each on one H100.", "r²SCAN force constants by finite differences, in our DFT code, 3 runs (174 to 175 atoms): 273 to 518 s each on 8 vCPUs (AMD EPYC, Intel Xeon).", "the molecule O₂ in each method, in our DFT code (2 atoms): 68 s on one H200.", "the molecule H₂ in each method, in our DFT code (2 atoms): 68 s on one H200.", "single points in HSE06, DD-PBE0, HISS, with the search for lower states, in our DFT code (174 atoms): 970 s on 16 vCPUs (AMD EPYC).", "HSE06 relaxation and single point, in our DFT code (174 atoms): 1,206 s on 16 vCPUs (Intel Xeon).", "single points in r²SCAN, HSE06, DD-PBE0, HISS, with the search for lower states, in our DFT code (174 atoms): 3,591 s on 32 vCPUs (AMD EPYC).", "single points in HSE06, with the search for lower states, in our DFT code (174 atoms): 40 s on one H100."]}